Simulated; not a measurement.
{"formula": "KY2CuS4", "space_group": "Cmcm", "property": "lattice thermal conductivity", "of": {"temperature_K": 600}, "method": {"name": "the phonons' Boltzmann equation with three-phonon, four-phonon and isotope scattering, and wave-like tunnelling between branches, on forces from r²SCAN", "program": "The DFT code, phono3py 4.13 and FourPhonon 1.3, with our own scripts for the force constants", "known_error": "In our test of r²SCAN near 300 K on 7 crystals with such strongly damped phonons, it was typically a factor of 1.4 from the measured value, and mostly too low."}, "notes": ["The conductivity is a mean over directions, for the perfect lattice as it is at 0 K, whether or not that survives to this temperature.", "The force constants were fitted to the forces in 86 randomly displaced supercells, with Born charges found by perturbation theory with r²SCAN.", "The strongest bonds set the cubic forces' share, which says little of a loosely held atom.", "The carriers' medians are weighted by the heat that each mode carries, and that of the free path needn't be the product of the other two. These medians follow whichever modes still carry the heat, so more scattering can raise them.", "Branches are counted from the lowest at each wavevector.", "The phonons' mesh has 650 wavevectors, and a listed mode's share of the heat is that of all its equivalent wavevectors together. The modes nearest Γ also stand for the longer waves that the mesh misses, so their shares, and those of the lowest frequencies, depend on the mesh. The four-phonon rates are sampled at random, so the lifetime and share of a mode that is scattered mostly that way can be far off.", "Tunnelling between branches is in the conductivity, and is left out of the shares of the heat and of the medians.", "An element's sites are numbered in the order in which the structure lists them.", "Wavevectors q are in the reciprocal axes of the conventional cell.", "The remaining notes are on the crystal's structure and ground state.", "r²SCAN puts Cu's and Ag's filled d levels too high, so such a compound's gap is typically 0.6 to 1.1 eV too narrow, and can close."], "caution": "Some of these results are doubtful; see the notes after them.", "structure": {"cell": {"a": 3.951, "b": 13.459, "c": 13.687}, "sites": [["K", "4c", 0, 0.1089, 0.25], ["Y", "8f", 0, 0.3655, 0.0627], ["Cu", "4c", 0, 0.8371, 0.25], ["S", "4a", 0, 0, 0], ["S", "4c", 0, 0.4304, 0.25], ["S", "8f", 0, 0.2631, 0.6117]], "relaxed_in": "r²SCAN", "starting_structure": "a measured one from the Crystallography Open Database"}, "values": {"conductivity_W_per_m_K": 1.5, "conductivity_by_axis_W_per_m_K": {"a": 2.0, "b": 1.2, "c": 1.4}, "isotopically_pure_conductivity_W_per_m_K": 1.5, "conductivity_in_100_nm_grains_W_per_m_K": 1.2, "conductivity_by_axis_within_one_100_nm_grain_W_per_m_K": {"a": 1.8, "b": 0.89, "c": 1.1}, "frequency_below_which_heat_is_carried_in_100_nm_grains_cm-1": {"50%": 57, "90%": 142}, "percent_of_heat_by_the_lowest_three_branches_in_100_nm_grains": 59, "lattice_thermal_diffusivity_mm2_per_s": 0.85, "isochoric_heat_capacity_MJ_per_m3_K": 1.79, "heat_carriers": {"median_free_path_nm": 16, "median_speed_km_per_s": 2.5, "median_lifetime_ps": 5.5, "percent_of_heat_capacity_that_carries_half_the_heat": 0.77}, "frequency_below_which_heat_is_carried_cm-1": {"50%": 49, "90%": 119}, "percent_of_heat_by_frequency_cm-1": {"0 to 20": 8, "20 to 40": 30, "40 to 60": 23, "60 to 80": 18, "80 to 100": 6, "100 to 120": 5, "120 to 140": 2, "140 to 160": 2, "160 to 180": 2, "over 180": 4}, "percent_of_heat_by_branch": {"1": 24, "2": 22, "3": 20, "4": 7, "5": 6, "6": 2, "7 to 48": 18}, "modes_that_carry_the_most_heat": [{"branch": 3, "at": "q = (0, 1/5, 0)", "equivalent_wavevectors": 2, "frequency_cm-1": 24, "speed_km_per_s": 4.7, "lifetime_ps": 35, "percent_of_heat": 3.3}, {"branch": 3, "at": "q = (0, 0, 1/5)", "equivalent_wavevectors": 2, "frequency_cm-1": 26, "speed_km_per_s": 5.1, "lifetime_ps": 28, "percent_of_heat": 3.1}, {"branch": 3, "at": "q = (0, 1/5, 1/5)", "equivalent_wavevectors": 4, "frequency_cm-1": 34, "speed_km_per_s": 4.6, "lifetime_ps": 17, "percent_of_heat": 2.7}, {"branch": 1, "at": "q = (0, 1/5, 1/5)", "equivalent_wavevectors": 4, "frequency_cm-1": 19, "speed_km_per_s": 2.7, "lifetime_ps": 44, "percent_of_heat": 2.4}, {"branch": 3, "at": "q = (1/13, 0, 0)", "equivalent_wavevectors": 2, "frequency_cm-1": 37, "speed_km_per_s": 5.5, "lifetime_ps": 10, "percent_of_heat": 2.0}, {"branch": 2, "at": "q = (1/13, 1/5, 1/5)", "equivalent_wavevectors": 8, "frequency_cm-1": 30, "speed_km_per_s": 3.1, "lifetime_ps": 13, "percent_of_heat": 1.9}, {"branch": 2, "at": "q = (1/13, 0, 1/5)", "equivalent_wavevectors": 4, "frequency_cm-1": 27, "speed_km_per_s": 3.2, "lifetime_ps": 19, "percent_of_heat": 1.9}, {"branch": 2, "at": "q = (1/13, 1/5, 0)", "equivalent_wavevectors": 4, "frequency_cm-1": 24, "speed_km_per_s": 2.9, "lifetime_ps": 23, "percent_of_heat": 1.8}], "heat_capacity_weighted_anharmonic_linewidth_percent_of_frequency": 5.2, "cubic_forces_at_classical_thermal_displacements_percent_of_harmonic": 29, "four_phonon_percent_of_heat_carrying_phonons_scattering": 21, "tunnelling_percent_of_conductivity": 15}, "ground_state": {"method": "r²SCAN", "program": "dft", "energy_above_hull_meV_per_atom": 0, "magnetic_order": "none"}, "notes_on_the_results": {"notes": ["The conductivity would be 29% higher without four-phonon scattering, and unchanged in the relaxation-time approximation.", "Our own correction for the longest sound waves, which phono3py's mesh samples poorly, gives 11% of the conductivity.", "The grains' walls are taken to scatter every phonon. The conductivity in grains includes 0.23 W/(m K) of tunnelling, which was calculated again with the walls' scattering added to the modes' widths. The values by axis within one grain include tunnelling.", "Tunnelling isn't calculated again for the mean values without four-phonon scattering and with one isotope of each element, but is held at 0.23 W/(m K).", "By the fitted force constants, the lowest optical mode at Γ is 43 cm⁻¹, with 48% of its kinetic energy on Y, 35% on S (18% on S1 and 16% on S3) and 15% on K; and the lowest mode of the waves that double the cell, at q = (0, 0, 1/2), is 30 cm⁻¹, moving the atoms mostly along b, with 47% of its kinetic energy on Y, 32% on S (15% on S3 and 10% on S1) and 13% on Cu. Under 40 cm⁻¹ the fit can be off by tens of cm⁻¹, and can hide a weak instability. A mode can be low because its atoms are heavy, so these shares needn't show which atom is held most loosely.", "At 600 K its phonons are strongly damped. Heat then also shifts their frequencies, which is left out, and can change the value by a third or more.", "A separate calculation of its harmonic spectrum, by frozen waves, found no imaginary mode at its own wavevectors."]}, "run_times": {"this_property": ["Drawing of randomly displaced supercells: 2 s on 4 vCPUs (AMD EPYC).", "r²SCAN single point, 90 runs: from 12 s (48 atoms, 2×2×2 k-mesh) to 59 s (80 atoms, 16 k-points) on 16 vCPUs, summing to 36 min.", "r²SCAN DFPT permittivity and Born charges with their ground state (16 atoms, 80 k-points, further k-points of its own for the field's response): 50 s on 16 vCPUs (AMD EPYC).", "phono3py and FourPhonon, phonon Boltzmann transport with three-phonon scattering and randomly sampled four-phonon processes, after a fit of force constants to given forces (16 atoms, 650 three-phonon q-points): 4.4 min on 16 vCPUs (Intel Xeon).", "Together these used 11 vCPU-hours."]}}